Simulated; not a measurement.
{"material": "amorphous Si₂₇As₁₉Te₃₁Se₂₃", "family": "infrared chalcogenide glasses", "design": {"base": "Te", "second": "Se", "second_percent": 23, "third": "As", "third_percent": 19, "fourth": "Si", "fourth_percent": 27}, "nominal_atomic_percent": {"As": 19.0, "Se": 23.0, "Si": 27.0, "Te": 31.0}, "method": "One cell of this glass, which learned potentials quenched from the melt and DFT then relaxed. One cell's values scatter about the glass's. The melts were cooled under a load, which was chosen to bring six trial glasses near their measured densities. So fast a quench leaves more disorder than a real glass has, and the composition may really crystallise or unmix. VASP then calculated the cells in r²SCAN+rVV10 at one k-point, without spin. A cell counts as relaxed if no force is over 0.15 eV/Å. A learned potential proposes how the ions follow a strain or a field, and directions in which it slides are pinned. That can leave one cell's modulus a fifth too high. The moduli are Voigt's averages, an upper bound. Neighbours are counted within 0.4 Å of the sum of their covalent radii but not across four-membered rings, and their means are over the atoms. The mean bond length averages each kind of bond's median. The formation energy is from the elements' crystals and molecules, whose runs had their own cutoff and k-meshes, with no correction. The electrons' responses are plain r²SCAN's. The spectrum is of independent electrons on a finer mesh, with the empty bands raised by HSE06's shift. Tauc's line is fitted where α is 100,000 to 400,000 per cm. The index is at 1550 nm, from that spectrum alone. The index leaves out the defects' absorption, below the Tauc gap or under 0.25 eV in r²SCAN. A nearly gapless cell's index can be a fifth from the others'.", "check_against_measurements": {"summary": "Against measurements on chalcogenide films and glasses, this method's mean error, and its root-mean-square error in a change, were: density 3% low and 4% (32 cases, and 1 with no value); Young's modulus 14% low and 20% (32 cases); index 7% high and 11% (18 cases); dielectric constant κ 4% high and 24% (8 cases, and 2 with no value); Tauc gap 22% low and 29% (27 cases). Over amorphous materials of all sorts, they were 1% high and 2% for 50 bond lengths, and 1% high and 13% for 53 coordination numbers. Between like materials the Tauc gap did no better than predicting no change. There were too few cases to judge dielectric constant κ. No formation energy or thermal conductivity was compared.", "properties": {"density": {"bar": "met", "least_change_taken_as_resolved": "10%"}, "Young's modulus": {"bar": "missed, with an error in a change of 20%, against a bar of 13% and 44% for predicting no change", "least_change_taken_as_resolved": "22%"}, "refractive index": {"bar": "missed, with an error in a change of 11%, against a bar of 3.5% and 22% for predicting no change", "least_change_taken_as_resolved": "13%"}, "mean bond length": {"bar": "missed, with an error in a change of 2.7% among films, against a bar of 2% and 22% for predicting no change", "least_change_taken_as_resolved": "4%"}, "mean coordination number": {"bar": "missed, with an error in a change of 13% (15% among films), against a bar of 10% and 69% for predicting no change", "least_change_taken_as_resolved": "17%"}}, "failed": {"Tauc gap, between like materials": "an error in a change of 29%, against a bar of 9% and 24% for predicting no change"}}, "atoms_in_the_cell": {"As": 18, "Se": 22, "Si": 26, "Te": 30}, "density_g_per_cm3": 4.21, "youngs_modulus_gpa": 23.213, "mean_coordination": 2.729, "mean_bond_length_angstrom": 2.453, "formation_energy_ev_per_atom": -0.1, "static_dielectric_constant": 11.067, "refractive_index": 2.928, "tauc_gap_ev": 1.237, "bulk_modulus_gpa": 16.901, "shear_modulus_gpa": 9.131, "electronic_dielectric_constant": 8.125, "hse06_gap_between_levels_at_gamma_ev": 1.1, "failures": [], "structure_from_the_learned_potential": {"cubic_cell_side_angstrom": 14.394, "positions_angstrom": {"As": [[12.612, 13.665, 7.735], [1.358, 14.188, 3.406], [13.307, 14.216, 3.629], [5.581, 7.493, 9.19], [4.01, 9.331, 0.155], [6.389, 11.884, 7.126], [6.027, 9.196, 10.985], [1.337, 0.47, 5.77], [4.323, 12.991, 0.389], [11.553, 3.589, 9.555], [8.046, 10.052, 7.648], [10.911, 12.808, 6.166], [5.701, 2.195, 2.66], [3.444, 14.039, 6.714], [5.03, 12.484, 9.084], [2.71, 8.146, 3.804], [12.965, 1.549, 6.864], [9.514, 5.962, 2.108]], "Se": [[9.435, 6.578, 7.859], [12.937, 1.869, 13.273], [2.781, 7.248, 11.845], [13.136, 13.621, 11.271], [6.51, 7.54, 5.165], [10.9, 5.012, 12.629], [14.373, 5.202, 13.079], [11.941, 9.507, 7.858], [10.117, 8.579, 4.702], [5.838, 2.591, 11.138], [3.372, 2.679, 2.617], [5.451, 0.048, 3.7], [3.242, 6.038, 4.875], [3.41, 3.85, 13.348], [7.165, 10.707, 3.906], [12.203, 10.839, 3.061], [12.179, 4.061, 1.75], [1.061, 5.083, 2.103], [13.48, 7.787, 4.159], [4.867, 5.829, 1.582], [2.708, 0.514, 12.289], [13.391, 9.978, 11.548]], "Si": [[10.329, 2.713, 1.462], [4.447, 8.017, 2.131], [12.707, 11.854, 12.681], [3.973, 6.069, 10.259], [11.436, 13.83, 9.753], [12.767, 12.714, 1.881], [12.571, 4.031, 13.864], [11.044, 7.762, 9.039], [0.77, 7.28, 2.696], [4.933, 4.6, 11.79], [3.198, 3.188, 7.336], [12.806, 12.168, 4.821], [12.715, 6.219, 11.88], [10.225, 11.037, 7.664], [4.794, 8.033, 12.645], [4.414, 1.911, 12.799], [3.205, 4.945, 2.858], [4.307, 10.439, 9.954], [10.954, 1.173, 14.183], [8.019, 9.226, 5.441], [12.064, 8.358, 12.473], [6.46, 8.649, 3.151], [10.876, 13.45, 0.776], [10.285, 6.504, 5.688], [4.022, 13.019, 12.412], [5.398, 0.77, 5.892]], "Te": [[5.943, 0.731, 0.159], [3.101, 1.138, 8.788], [8.924, 13.546, 2.344], [12.676, 5.667, 5.51], [2.32, 5.216, 8.566], [8.951, 1.225, 12.647], [13.143, 6.343, 9.374], [2.504, 11.201, 11.575], [9.696, 12.07, 9.901], [5.511, 3.29, 6.213], [12.0, 8.279, 0.595], [9.869, 1.478, 10.009], [9.844, 8.314, 11.203], [10.754, 3.102, 7.08], [6.577, 6.195, 12.801], [2.019, 11.684, 3.802], [13.83, 2.299, 9.239], [10.324, 11.677, 13.488], [8.116, 8.074, 1.324], [0.473, 11.3, 6.04], [7.436, 14.323, 7.108], [0.057, 12.51, 0.034], [6.056, 10.989, 0.359], [3.709, 8.957, 8.027], [8.804, 4.854, 4.415], [1.434, 3.102, 5.558], [6.29, 13.126, 11.298], [0.384, 8.731, 0.696], [9.612, 1.583, 3.616], [8.376, 4.075, 0.648]]}}, "structure_relaxed_by_dft": {"cubic_cell_side_angstrom": 14.446, "positions_angstrom": {"As": [[12.679, 13.713, 7.73], [1.335, 14.264, 3.386], [13.328, 14.314, 3.623], [5.633, 7.425, 9.238], [3.975, 9.191, 0.073], [6.413, 11.868, 7.212], [6.032, 9.179, 11.0], [1.347, 0.468, 5.783], [4.072, 12.851, 0.497], [11.616, 3.478, 9.621], [8.124, 10.085, 7.658], [10.967, 12.866, 6.177], [5.786, 2.044, 2.513], [3.463, 14.053, 6.725], [5.084, 12.517, 9.183], [2.743, 8.137, 3.708], [13.104, 1.538, 6.852], [9.672, 6.132, 2.308]], "Se": [[9.573, 6.672, 7.938], [12.54, 1.885, 13.245], [2.794, 7.137, 11.82], [13.203, 13.712, 11.267], [6.577, 7.632, 5.137], [10.842, 5.228, 12.753], [14.319, 5.106, 13.131], [12.037, 9.595, 7.906], [10.228, 8.683, 4.722], [5.848, 2.469, 11.073], [3.463, 2.651, 2.596], [5.398, 14.418, 3.685], [3.3, 6.063, 4.816], [3.571, 3.725, 13.432], [7.198, 10.774, 3.903], [12.26, 10.952, 3.019], [12.255, 4.082, 1.797], [1.141, 5.067, 2.047], [13.566, 7.817, 4.046], [4.995, 5.809, 1.573], [2.791, 0.443, 12.369], [13.354, 10.135, 11.56]], "Si": [[10.337, 2.81, 1.65], [4.51, 7.99, 2.072], [12.664, 12.009, 12.701], [3.996, 5.966, 10.244], [11.484, 13.938, 9.749], [12.746, 12.856, 1.842], [12.439, 4.055, 13.928], [11.171, 7.863, 9.124], [0.791, 7.269, 2.622], [4.958, 4.469, 11.757], [3.211, 3.168, 7.316], [12.848, 12.242, 4.806], [12.735, 6.3, 11.979], [10.303, 11.108, 7.691], [4.807, 7.94, 12.617], [4.561, 1.769, 12.849], [3.292, 4.93, 2.805], [4.312, 10.443, 9.982], [10.631, 1.267, 14.378], [8.103, 9.301, 5.433], [12.144, 8.47, 12.548], [6.502, 8.724, 3.103], [10.781, 13.583, 0.855], [10.415, 6.639, 5.774], [3.957, 12.906, 12.598], [5.433, 0.712, 5.879]], "Te": [[6.158, 0.51, 0.159], [3.056, 1.126, 8.776], [8.992, 13.622, 2.626], [12.771, 5.693, 5.547], [2.363, 5.254, 8.46], [8.53, 1.662, 13.062], [13.253, 6.454, 9.493], [2.467, 11.143, 11.576], [9.76, 12.144, 9.922], [5.535, 3.223, 6.224], [12.096, 8.538, 0.609], [9.963, 1.438, 9.983], [9.916, 8.37, 11.281], [11.092, 3.365, 7.029], [6.628, 6.12, 12.677], [1.971, 11.751, 3.738], [13.948, 2.273, 9.234], [10.258, 11.88, 13.517], [8.184, 8.129, 1.296], [0.473, 11.366, 6.005], [7.473, 14.29, 7.114], [14.422, 12.571, 0.012], [5.877, 10.941, 0.445], [3.727, 8.895, 8.097], [8.857, 5.018, 4.551], [1.447, 3.1, 5.514], [6.273, 12.991, 11.484], [0.459, 8.749, 0.601], [9.652, 1.685, 3.808], [8.481, 4.294, 0.841]]}}, "run_times": ["melt and quench on a learned NEP in LAMMPS, and an anneal on PET-MAD-S 1.6, 6 runs (96 to 104 atoms): 1,211 to 1,354 s each on 4 vCPUs (AMD EPYC).", "r²SCAN+rVV10 relaxation in VASP, 6 runs (96 to 104 atoms): 685 to 1,438 s each on 16 vCPUs (AMD EPYC, Intel Xeon).", "r²SCAN response to a field in VASP, 4 runs (96 to 104 atoms): 1,400 to 2,721 s each on 16 vCPUs (AMD EPYC, Intel Xeon).", "r²SCAN+rVV10 force constants in VASP, 4 runs (96 to 104 atoms): 644 to 1,338 s each on 16 vCPUs (AMD EPYC).", "r²SCAN+rVV10 elastic constants in VASP, 6 runs (96 to 104 atoms): 755 to 1,444 s each on 16 vCPUs (AMD EPYC).", "HSE06 levels in VASP, 4 runs (96 to 104 atoms): 176 to 324 s each on 16 vCPUs (AMD EPYC, Intel Xeon).", "r²SCAN optical spectrum in VASP, 4 runs (96 to 104 atoms): 793 to 1,130 s each on 16 vCPUs (AMD EPYC, Intel Xeon)."]}